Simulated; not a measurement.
{"formula": "Y6C2PSe3", "space_group": "C2/m", "property": "surface energy and work function", "of": {"face": "(2 0 -1)", "termination": "half a plane of Se, with 2 Y at 1.90 Å beneath it as cut"}, "method": {"name": "r²SCAN on a slab", "program": "dft", "known_error": "In our r²SCAN tests, work functions were 0.2 eV too low on average and up to 0.7 (37 faces of 16 crystals), and five elements' mean surface energies within 21% of measurement; compounds' are untested."}, "notes": ["The surface stress is rough: in our test on one face of a metal, it went from 0.8 to 1.9 N/m with the mesh and the thickness.", "The cut leaves half of one plane on each side, and a face that ends in a whole plane can have very different values.", "The cut breaks 23.2 Y–Se (2.84 to 3.00 Å) bonds per nm², for the two new faces together.", "The slab is bare and stoichiometric. A learned potential (PET-OMat) chose its cut and starting positions, from which r²SCAN relaxed it. A reconstruction may have been missed, and no other thickness was tried."], "structure": {"cell": {"a": 17.236, "b": 3.855, "c": 7.982, "beta": 105.36}, "sites": [["Y", "4i", 0.1675, 0, 0.1202], ["Y", "4i", 0.1783, 0, 0.5587], ["Y", "4i", 0.4825, 0, 0.7492], ["C", "4i", 0.3308, 0, 0.6634], ["P", "2a", 0, 0, 0], ["Se", "2c", 0, 0, 0.5], ["Se", "4i", 0.3372, 0, 0.1677]], "relaxed_in": "r²SCAN", "starting_structure": "a calculated one from the Alexandria database", "slab": {"atoms": 48, "thickness_A": 13.2, "surface_cell": {"a": 7.71, "b": 10.26, "gamma": 79.2}}}, "values": {"surface_energy_J_per_m2": 1.28, "work_function_eV": 4.81, "tensile_surface_stress_averaged_over_directions_N_per_m": -0.5, "outer_atoms_move_out_from_slab_middle_A": {"Se": {"least": -0.18, "greatest": -0.02}}}, "ground_state": {"method": "r²SCAN", "program": "dft", "energy_above_hull_meV_per_atom": 4, "magnetic_order": "none"}, "notes_on_the_results": {"notes": ["Another cut of this face gives 1.28 J/m²."]}, "run_times": {"this_property": ["The learned potential PET-OMat, first guess at the structure, which DFT may not use (12 atoms): 10 s on 4 vCPUs (AMD EPYC).", "The learned potential PET-OMat, screening and relaxations of candidate slabs, 3 runs (at most 112 atoms): from 34 s (1 face) to 2.8 min (16 faces) on 16 vCPUs (Intel Xeon), summing to 4.1 min.", "r²SCAN relaxation in a fixed cell, 5 runs (cell with vacuum): from 30 s (24 atoms, 50 k-points, 4 steps) to 62 s (48 atoms, 20 k-points, 5 steps) on 16 vCPUs (AMD EPYC), summing to 3.9 min.", "r²SCAN single point, 9 runs: from 25 s (12 atoms, 840 k-points) to 93 s (48 atoms, 48 k-points, cell with vacuum) on 16 vCPUs (AMD EPYC), summing to 8.4 min.", "Together these used 4.4 vCPU-hours.", "These runs were for 5 cuts of its faces together."]}}